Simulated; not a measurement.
{"formula": "Al2O3", "crystal": "Al2O3", "space_group": "R-3c", "property": "how much a point defect lowers the lattice thermal conductivity", "of": {"defect": "As on O's site", "site": "18e (0.3063, 0, 0.25)", "charge": 5, "unpaired_electrons": 0, "guest's_distance_from_that_site_in_r²SCAN_Å": 1.14, "masses_amu": {"As": 74.9, "O": 16.0}, "1e20_per_cm3_as_percent_of_the_atoms": 0.085}, "series": ["Defects on O's site in Al2O3, at a charge of +5, as scatterers of heat", "As on O's site in Al2O3, at each charge, as a scatterer of heat", "As on O's site in different crystals, at a charge of +5, as a scatterer of heat"], "method": {"programs": "VASP 6.6.1 for the forces, phono3py 4.13 for three-phonon scattering and the Boltzmann equation, FourPhonon 1.3 for four-phonon scattering, and our own scripts for the sum over the three lowest branches, isotope scattering (by Tamura's formula), relaxations, force constants and T-matrix", "steps": ["The defect's spin and starting structure were taken from a separate search of ours in VASP, among several structures. By that search's energies in r²SCAN, set against HSE06's band edges, this is its stable charge for Fermi levels from 0 to 2.28 eV above the valence-band top, in a gap of 8.11 eV.", "It was relaxed in r²SCAN in supercells of 80 and 160 sites, and from r²SCAN's structure in HSE06 and in PBEsol in 80, each at that method's own lattice constants, in a uniform background charge. Its distances and stretching constants are given for the large supercell in r²SCAN, and for the small one in the other two.", "In each of those, force constants were calculated for the guest and its first neighbours, and for any far-moved or spin-bearing atoms and their neighbours, by moves of ±0.02 Å, with symmetry used for equivalent atoms. In r²SCAN's small supercell that was done for the nearest 27 atoms, out to about the second neighbours, and every method takes the outer ones' part from there. HSE06 and PBEsol take the change from the small supercell to the large one from r²SCAN. Further out, to about 8 Å, the change in the force constants comes from the defect's strain and the pure crystal's third-order constants.", "Each phonon's rate of scattering is the T-matrix's, which holds to all orders for one defect in an endless crystal (after Mingo and others, 2010). It's averaged over the defect's orientations, multiplied by the concentration, and added to the phonon's other rates. A rate that is given for a frequency is a weighted mean over the phonons within about 12% of it, each scaled to it as the fourth power (or within about 20% and as the square, for the pure crystal's). So near a sharp resonance it can be far from the rate at that very frequency. Mass and bonds interfere, so their separate parts don't add up to the whole. A resonance here is a frequency at which one scattering channel's phase shift rises through an odd multiple of π/2, where that channel scatters as strongly as it can. It may be sharp or very broad, and is counted only if the shift goes on by at least 0.1π before it falls back. The shifts are found with the crystal's spectrum smoothed over about 0.2% of its highest frequency, so a resonance that needs a sharper feature of that spectrum, such as a flat band's edge, isn't counted. In 200 tests on coarser grids of frequencies and wavevectors, 96% gave the same result within 3%. In the others the lowest resonance moved by up to 60%, or was found on only one grid.", "The pure crystal was relaxed in each method, at 0 K and with no thermal expansion. HSE06's was relaxed in r²SCAN with the hybrid's change in the forces and stress added, as found in a supercell of 80 atoms.", "Its harmonic force constants come from moving each atom by ±0.02 Å, in r²SCAN in a supercell of 160 atoms. HSE06's and PBEsol's are those, plus the method's own difference from r²SCAN in 80 atoms. Each supercell has one k-point, away from Γ, and a cutoff of 420 eV. The dipoles' long-range part has VASP's Born charges in PBEsol, and the electronic permittivity in r²SCAN from our DFT code. It's multiplied by 1.01 in HSE06 and 0.92 in PBEsol, as fitted to their distant force constants.", "Its third- and fourth-order constants were fitted to the forces in small, randomly shaken supercells, in r²SCAN and in PBEsol. HSE06 has no fit of its own. It takes r²SCAN's, with the third order multiplied by 0.99, the ratio of the two methods' cubic forces in one shaken supercell.", "The conductivity is the lattice's alone, with three-phonon, four-phonon and natural isotope scattering, and is a mean over directions unless one is named. Relaxation times were summed over a mesh of 2,535 wavevectors, except in the three lowest branches, which our own script summed over 6,000 distinct ones that crowd towards Γ. There the three- and four-phonon rates are interpolated, with the three-phonon ones near Γ calculated on meshes two and four times as fine. For longer waves than were calculated, both are taken to fall as the square of the frequency. What the full solution of the Boltzmann equation adds to the relaxation times' result was taken from a mesh of 441 wavevectors, and the tunnelling between branches was added."], "known_error": "This method missed our pass mark against measurements at 300 K. For 11 impurities that give few free carriers, r²SCAN's added thermal resistivity is typically off by a factor of 1.6, either way, where the mark was 1.5. The worst three are off by 2.5 to 3, and the conductivity itself typically by 22%. Of 21 pairs of their samples that differ clearly, 15 are in the right order. A twelfth impurity gave no result. No oxide is in that check. It's much worse for dopants that give free carriers. For five in Si, 3C-SiC and GaN, the measured added resistivity is typically four times r²SCAN's, and can be far more, probably because the carriers' own scattering is left out. So these values aren't those of a crystal with that many free carriers. The change in the force constants is cut off beyond the nearest atoms, in every method alike. Against r²SCAN's own forces for a frozen sound wave, on ten dopants, that put the bonds' part of the scattering off by about 10% in the middle of the acoustic band, and by a typical factor of 1.5 (2.7 at worst) at the lowest frequencies tested, either way. Against published calculations of 12 defects, r²SCAN's added resistivity is within 40% for nine. For three shallow dopants it's about two to four times smaller than theirs, which we haven't explained."}, "results": {"r²SCAN": {"mean_conductivity_at_300_K_without_free_carriers_W_per_m_K": {"pure": 38.8, "1e17 per cm³": 38.8, "1e18 per cm³": 38.3, "1e19 per cm³": 34.6, "1e20 per cm³": 20.5, "1e21 per cm³": 7.93}, "defects_per_cm3_that_lower_it_by": {"a tenth": 8.9e+18, "half": 1.2e+20}, "with_1e20_defects_per_cm3": {"fall_at_300_K_percent": 47, "added_thermal_resistivity_at_300_K_m_K_per_kW": 23, "conductivity_at_300_K_with_part_of_the_scattering_W_per_m_K": {"the change of mass alone": 32.5, "the change of the bonds alone": 22.2}, "other_conductivities_W_per_m_K": {"across c, at 300 K": {"pure": 38.9, "with_defects": 20.8}, "along c, at 300 K": {"pure": 38.7, "with_defects": 20.0}, "at 200 K": {"pure": 76.0, "with_defects": 29.0}, "at 400 K": {"pure": 26.5, "with_defects": 16.6}, "at 600 K": {"pure": 16.7, "with_defects": 12.3}, "with boundaries that limit free paths to 20 nm, at 300 K": {"pure": 13.3, "with_defects": 8.74}, "with boundaries that limit free paths to 100 nm, at 300 K": {"pure": 22.5, "with_defects": 12.2}, "with boundaries that limit free paths to 1000 nm, at 300 K": {"pure": 32.2, "with_defects": 15.9}}, "below_which_half_of_the_heat_is_carried_by_relaxation_times_at_300_K": {"frequency_THz": {"pure": 5.1}, "free_path_nm": {"pure": 53}}, "mean_scattering_rates_of_phonons_at_300_K_per_ns": {"2 THz": {"by_the_defects": 83, "by_their_mass_alone": 0.39, "by_their_bonds_alone": 8.9, "in_the_pure_crystal": 33}, "3 THz": {"by_the_defects": 210, "by_their_mass_alone": 2.7, "by_their_bonds_alone": 270, "in_the_pure_crystal": 75}, "4 THz": {"by_the_defects": 210, "by_their_mass_alone": 14, "by_their_bonds_alone": 160, "in_the_pure_crystal": 130}, "6 THz": {"by_the_defects": 430, "by_their_mass_alone": 130, "by_their_bonds_alone": 460, "in_the_pure_crystal": 260}, "8 THz": {"by_the_defects": 370, "by_their_mass_alone": 70, "by_their_bonds_alone": 370, "in_the_pure_crystal": 360}, "12 THz": {"by_the_defects": 320, "by_their_mass_alone": 30, "by_their_bonds_alone": 320, "in_the_pure_crystal": 350}}}, "lowest_resonance": {"frequency_THz": 1.8}, "the_guest's_neighbours": [{"to": "2 O", "distance_Å": 1.71, "stretching_constant_eV_per_Å2": 27.3}, {"to": "2 Al", "distance_Å": 2.85, "stretching_constant_eV_per_Å2": 2.8}, {"to": "2 Al", "distance_Å": 2.91, "stretching_constant_eV_per_Å2": 4.3}], "O's_neighbours_in_the_pure_crystal": [{"to": "2 Al", "distance_Å": 1.85, "stretching_constant_eV_per_Å2": 6.7}, {"to": "2 Al", "distance_Å": 1.97, "stretching_constant_eV_per_Å2": 1.5}], "principal_stiffnesses_against_moving_that_atom_alone_eV_per_Å2": {"As": [6.5, 34.8, 37.6], "O in the pure crystal": [12.8, 19.9, 25.5]}}, "HSE06": {"mean_conductivity_at_300_K_without_free_carriers_W_per_m_K": {"pure": 36.7, "1e17 per cm³": 36.6, "1e18 per cm³": 36.2, "1e19 per cm³": 32.7, "1e20 per cm³": 19.6, "1e21 per cm³": 7.48}, "defects_per_cm3_that_lower_it_by": {"a tenth": 9.1e+18, "half": 1.2e+20}, "with_1e20_defects_per_cm3": {"fall_at_300_K_percent": 47, "added_thermal_resistivity_at_300_K_m_K_per_kW": 24, "conductivity_at_300_K_with_part_of_the_scattering_W_per_m_K": {"the change of mass alone": 30.9, "the change of the bonds alone": 20.9}, "other_conductivities_W_per_m_K": {"across c, at 300 K": {"pure": 36.7, "with_defects": 19.8}, "along c, at 300 K": {"pure": 36.6, "with_defects": 19.2}, "at 200 K": {"pure": 71.3, "with_defects": 27.4}, "at 400 K": {"pure": 25.2, "with_defects": 15.9}, "at 600 K": {"pure": 15.9, "with_defects": 11.8}, "with boundaries that limit free paths to 20 nm, at 300 K": {"pure": 12.9, "with_defects": 8.55}, "with boundaries that limit free paths to 100 nm, at 300 K": {"pure": 21.5, "with_defects": 11.9}, "with boundaries that limit free paths to 1000 nm, at 300 K": {"pure": 30.5, "with_defects": 15.4}}, "below_which_half_of_the_heat_is_carried_by_relaxation_times_at_300_K": {"frequency_THz": {"pure": 5.1}, "free_path_nm": {"pure": 51}}, "mean_scattering_rates_of_phonons_at_300_K_per_ns": {"2 THz": {"by_the_defects": 13, "by_their_mass_alone": 0.41, "by_their_bonds_alone": 15, "in_the_pure_crystal": 35}, "3 THz": {"by_the_defects": 300, "by_their_mass_alone": 2.8, "by_their_bonds_alone": 71, "in_the_pure_crystal": 80}, "4 THz": {"by_the_defects": 220, "by_their_mass_alone": 15, "by_their_bonds_alone": 210, "in_the_pure_crystal": 140}, "6 THz": {"by_the_defects": 440, "by_their_mass_alone": 130, "by_their_bonds_alone": 460, "in_the_pure_crystal": 280}, "8 THz": {"by_the_defects": 360, "by_their_mass_alone": 67, "by_their_bonds_alone": 360, "in_the_pure_crystal": 380}, "12 THz": {"by_the_defects": 320, "by_their_mass_alone": 30, "by_their_bonds_alone": 320, "in_the_pure_crystal": 380}}}, "lowest_resonance": {"frequency_THz": 1.6}, "the_guest's_neighbours": [{"to": "2 O", "distance_Å": 1.7, "stretching_constant_eV_per_Å2": 28.8}, {"to": "2 Al"}, {"to": "1 Al", "distance_Å": 2.96, "stretching_constant_eV_per_Å2": 4.3}, {"to": "1 Al", "distance_Å": 2.97, "stretching_constant_eV_per_Å2": 4.2}], "O's_neighbours_in_the_pure_crystal": [{"to": "2 Al", "distance_Å": 1.85, "stretching_constant_eV_per_Å2": 6.4}, {"to": "2 Al", "distance_Å": 1.97, "stretching_constant_eV_per_Å2": 1.4}], "principal_stiffnesses_against_moving_that_atom_alone_eV_per_Å2": {"As": [6.5, 35.9, 38.8], "O in the pure crystal": [12.7, 19.8, 25.4]}}, "PBEsol": {"mean_conductivity_at_300_K_without_free_carriers_W_per_m_K": {"pure": 35.9, "1e17 per cm³": 35.9, "1e18 per cm³": 35.4, "1e19 per cm³": 32.0, "1e20 per cm³": 19.1, "1e21 per cm³": 7.21}, "defects_per_cm3_that_lower_it_by": {"a tenth": 9e+18, "half": 1.2e+20}, "with_1e20_defects_per_cm3": {"fall_at_300_K_percent": 47, "added_thermal_resistivity_at_300_K_m_K_per_kW": 25, "conductivity_at_300_K_with_part_of_the_scattering_W_per_m_K": {"the change of mass alone": 30.2, "the change of the bonds alone": 20.3}, "other_conductivities_W_per_m_K": {"across c, at 300 K": {"pure": 36.1, "with_defects": 19.4}, "along c, at 300 K": {"pure": 35.5, "with_defects": 18.4}, "at 200 K": {"pure": 69.5, "with_defects": 26.6}, "at 400 K": {"pure": 24.7, "with_defects": 15.5}, "at 600 K": {"pure": 15.6, "with_defects": 11.5}, "with boundaries that limit free paths to 20 nm, at 300 K": {"pure": 12.7, "with_defects": 8.37}, "with boundaries that limit free paths to 100 nm, at 300 K": {"pure": 21.2, "with_defects": 11.6}, "with boundaries that limit free paths to 1000 nm, at 300 K": {"pure": 29.9, "with_defects": 15.0}}, "below_which_half_of_the_heat_is_carried_by_relaxation_times_at_300_K": {"frequency_THz": {"pure": 5.0}, "free_path_nm": {"pure": 49}}, "mean_scattering_rates_of_phonons_at_300_K_per_ns": {"2 THz": {"by_the_defects": 12, "by_their_mass_alone": 0.45, "by_their_bonds_alone": 20, "in_the_pure_crystal": 36}, "3 THz": {"by_the_defects": 300, "by_their_mass_alone": 3.2, "by_their_bonds_alone": 62, "in_the_pure_crystal": 81}, "4 THz": {"by_the_defects": 250, "by_their_mass_alone": 19, "by_their_bonds_alone": 210, "in_the_pure_crystal": 140}, "6 THz": {"by_the_defects": 440, "by_their_mass_alone": 120, "by_their_bonds_alone": 460, "in_the_pure_crystal": 280}, "8 THz": {"by_the_defects": 350, "by_their_mass_alone": 63, "by_their_bonds_alone": 350, "in_the_pure_crystal": 360}, "12 THz": {"by_the_defects": 320, "by_their_mass_alone": 31, "by_their_bonds_alone": 320, "in_the_pure_crystal": 380}}}, "lowest_resonance": {"frequency_THz": 1.5}, "the_guest's_neighbours": [{"to": "2 O", "distance_Å": 1.73, "stretching_constant_eV_per_Å2": 25.0}, {"to": "2 Al", "stretching_constant_eV_per_Å2": 3.0}, {"to": "1 Al", "distance_Å": 2.95, "stretching_constant_eV_per_Å2": 4.0}, {"to": "1 Al", "distance_Å": 2.97, "stretching_constant_eV_per_Å2": 3.9}], "O's_neighbours_in_the_pure_crystal": [{"to": "2 Al", "distance_Å": 1.86, "stretching_constant_eV_per_Å2": 6.4}, {"to": "2 Al", "distance_Å": 1.97, "stretching_constant_eV_per_Å2": 1.6}], "principal_stiffnesses_against_moving_that_atom_alone_eV_per_Å2": {"As": [5.9, 31.7, 33.9], "O in the pure crystal": [11.6, 18.5, 23.9]}}}, "structure": {"host": {"cell_in_Å": {"r²SCAN": {"a": 4.754, "c": 12.98}, "HSE06": {"a": 4.751, "c": 12.973}, "PBEsol": {"a": 4.773, "c": 13.008}}, "sites_in_r²SCAN": [["Al", "12c", 0.0, 0.0, 0.1482], ["O", "18e", 0.3063, 0.0, 0.25]], "starting_structure": "a measured one from the Crystallography Open Database"}, "the_guest's_place_in_r²SCAN_as_fractions_of_the_cell": [0.067, 0.0, 0.25], "nearby_atoms_in_r²SCAN_in_Å_from_the_guest_with_x_along_a_and_y_in_the_plane_of_a_and_b": [["As", 0.0, 0.0, 0.0], ["O", -1.09, 1.32, 0.02], ["O", -1.09, -1.32, -0.02], ["O", 0.46, -1.42, -2.12], ["O", 0.46, 1.42, 2.12], ["O", 0.6, 1.39, -2.16], ["O", 0.6, -1.39, 2.16], ["Al", 2.19, 1.53, -0.97], ["Al", 2.19, -1.53, 0.98], ["Al", -0.33, 0.01, -2.89], ["Al", -0.33, -0.01, 2.89], ["Al", -0.32, -2.8, -0.88], ["Al", -0.32, 2.8, 0.89], ["O", -1.99, 0.09, -2.19], ["O", -1.99, -0.09, 2.2], ["O", 1.32, 2.8, -0.01], ["O", 1.32, -2.8, 0.01]]}, "notes": {"on all the methods": ["These values are for this defect alone, spread at random, with no clusters or precipitates. The higher concentrations may be far more than the crystal can dissolve.", "A charged defect comes with free carriers or with other defects that balance its charge, and their own scattering is left out, as is any heat that carriers conduct. For a shallow dopant, the free carriers can scatter more than the dopant does.", "The charge's pull on the ions is included only within the supercell. In 16 tests in r²SCAN, carrying it on to 11 Å by Coulomb's law typically raised the added resistivity by about 10% (from −4 to +21%), so it's probably a little low here, unless other charges screen that pull. The rates at the lowest frequencies typically rose by half, and at most nearly threefold, while some others fell. In 56 more tests it moved the lowest resonance by over 10% in about a tenth, and at most by a factor of two.", "In r²SCAN the guest has moved 1.1 Å off the site of the O that it replaces, so it isn't a plain substitution, and is more like an interstitial beside a vacancy.", "In r²SCAN the defect has less symmetry in the small supercell than in the large one. So where HSE06 and PBEsol split neighbours or stiffnesses that are alike in r²SCAN, that's probably their small supercell's doing.", "Spin–orbit coupling is left out.", "In r²SCAN, the added resistivity at 1e20 per cm³ changes by 0.21% without the finest mesh of wavevectors, by relaxation times, and by 0.46% if the second neighbours' own force constants come from the strain alone.", "One of the pure crystal's shear moduli can be found from its long waves in two ways, which elasticity requires to agree. As speeds of sound, they differ by 7% in r²SCAN, probably from errors in the supercell's most distant force constants. ", "The pure crystal's own force constants and scattering rates were calculated once beforehand, in 304 core-hours, which the runs below leave out.", "VASP prints its BRMIX warning once in a charged cell's first, rough run, since that starts from neutral atoms' density. That one is harmless."], "on HSE06": ["The guest is held so loosely that it would move by 0.17 Å (root mean square) along its softest direction at 300 K, against 0.06 Å in the pure crystal. Harmonic force constants describe that poorly, so these values are rough."], "on PBEsol": ["The guest is held so loosely that it would move by 0.17 Å (root mean square) along its softest direction at 300 K, against 0.06 Å in the pure crystal. Harmonic force constants describe that poorly, so these values are rough."]}, "run_times": ["r²SCAN relaxation in VASP, 2 runs (80 to 160 atoms): 932 to 1,277 s each on 16 vCPUs (AMD EPYC, Intel Xeon).", "r²SCAN force constants in VASP, 8 runs (80 to 160 atoms): 1,610 to 2,909 s each on 16 vCPUs (AMD EPYC, Intel Xeon).", "the change in the force constants, and the supercell's stability, 8 runs: 1 to 2 s each on 4 vCPUs (AMD EPYC, Intel Xeon).", "the T-matrix, and the Boltzmann equation in phono3py, 3 runs: 258 to 287 s each on 16 vCPUs (Intel Xeon).", "the scattering's phase shifts, for any resonances, 3 runs: 95 to 102 s each on 16 vCPUs (AMD EPYC, Intel Xeon).", "HSE06 relaxation in VASP (80 atoms): 1,298 s on 16 vCPUs (AMD EPYC).", "HSE06 force constants in VASP, 7 runs (80 atoms): 1,053 to 3,394 s each on 16 vCPUs (AMD EPYC, Intel Xeon).", "PBEsol relaxation in VASP (80 atoms): 301 s on 16 vCPUs (AMD EPYC).", "PBEsol force constants in VASP (80 atoms): 3,699 s on 16 vCPUs (AMD EPYC)."]}